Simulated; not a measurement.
{"formula": "La2Rh4Ga3Al", "space_group": "P-4m2", "property": "electric field gradients and quadrupole couplings", "method": {"name": "r²SCAN", "program": "dft", "known_error": "In our tests on 74 crystals, 83 quadrupole couplings of various elements lay typically 10% from the measured ones, and within 25% four times in five, though small ones can be far off."}, "notes": ["The gradients are for atoms at rest. Vzz is the tensor's principal value of largest size. A coupling is the size of eQVzz/h, for the isotope's tabulated quadrupole moment Q (Stone, IAEA, INDC(NDS)-0833, 2021). A site's number counts its element's sites in the structure's order."], "values": {"sites": {"La": {"Vzz_1e21_V_per_m2": -0.69, "asymmetry": 0.66, "isotope": "139La", "quadrupole_coupling_size_MHz": 3.42, "highest_NQR_line_MHz": 0.7}, "Rh1": {"Vzz_1e21_V_per_m2": 9.78, "asymmetry": 0.0}, "Rh2": {"Vzz_1e21_V_per_m2": 9.78, "asymmetry": 0.0}, "Rh3": {"Vzz_1e21_V_per_m2": -5.37, "asymmetry": 0.18}, "Ga1": {"Vzz_1e21_V_per_m2": -0.06, "asymmetry": 0.0, "isotope": "69Ga", "quadrupole_coupling_size_MHz": 0.253, "highest_NQR_line_MHz": 0.126}, "Ga2": {"Vzz_1e21_V_per_m2": -3.81, "asymmetry": 0.01, "isotope": "69Ga", "quadrupole_coupling_size_MHz": 15.7, "highest_NQR_line_MHz": 7.87}, "Al": {"Vzz_1e21_V_per_m2": -0.3, "asymmetry": 0.0, "Vzz_axis": "along c", "isotope": "27Al", "quadrupole_coupling_size_MHz": 1.06, "highest_NQR_line_MHz": 0.319}}}, "structure": {"cell": {"a": 4.311, "c": 10.123}, "sites": [["La", "2g", 0, 0.5, 0.2383], ["Rh", "1a", 0, 0, 0], ["Rh", "1b", 0.5, 0.5, 0], ["Rh", "2g", 0, 0.5, 0.6277], ["Ga", "1c", 0.5, 0.5, 0.5], ["Ga", "2g", 0, 0.5, 0.8779], ["Al", "1d", 0, 0, 0.5]], "relaxed_in": "r²SCAN", "starting_structure": "a calculated one from the Alexandria database"}, "ground_state": {"method": "r²SCAN", "program": "dft", "energy_above_hull_meV_per_atom": 44, "magnetic_order": "none"}, "notes_on_the_results": {"notes": ["By Löwdin's projections, Al's p orbital along the axis of Vzz holds 0.70 electrons, and the two across it 0.65 each on average. These counts move charge from anions to cations, so they compare only between sites with like neighbours, and to about 0.03 electron. In our tests an imbalance of under 0.2 electron followed the gradient poorly.", "At La, Rh1, Rh2, Rh3, Ga1 and Ga2, a coarser mesh of k-points may change the gradient by up to a quarter, or by 0.04 × 10²¹ V/m² where it is small."]}, "run_times": {"this_property": ["r²SCAN single point with electric field gradients (10 atoms, 2,250 k-points): 35 s on 16 vCPUs (AMD EPYC).", "r²SCAN single point with electric field gradients (10 atoms, 968 k-points): 66 s on 4 vCPUs (AMD EPYC).", "r²SCAN single point (10 atoms, 486 k-points): 47 s on 4 vCPUs (AMD EPYC).", "Together these used 17 vCPU-minutes."]}}